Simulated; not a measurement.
{"material": "amorphous SiO₂/largely crystalline HfO₂ with an oxide layer of 50% In and 50% Nb", "family": "dipole layers between amorphous silica and largely crystalline hafnia", "design": {"dopant": "Nb", "codopant": "In", "share": 50}, "added_cations_1e14_per_cm2": {"In": 3.63, "Nb": 3.63}, "method": "Learned potentials made this structure. NEP89 quenched the two films, and PET-MAD relaxed them, and then, with every mass set to 25 u, melted the middle of the stack at 5000 K, held it at 3200 K for 4.5 ps, cooled it to 1400 K in 9 ps and then to 100 K, and relaxed it. r²SCAN at 500 eV (PAW, Γ point, dipole correction) then relaxed it for up to 12 steps, towards 0.12 eV/Å. Atoms tagged 0 stayed where the potentials put them, and those tagged 2 moved as one body. The undoped stacks' and crystalline oxides' values were calculated beforehand in the DFT code, with the same PAW files. A threshold shift is the vacuum step of a blank, which is the same stack with a layer of HfO₂, less this stack's.", "check_against_measurements": "This method missed its check: for six elements, differences between mean shifts were 0.32 V off, where 0.25 was allowed and predicting no change gives 0.44. That supports a large change's direction, and not its size. The other quantities are unchecked. No measured shift was compared for In. No measured shift was compared for Nb.", "limits": "There is no silicon channel, gate metal or fixed charge, and the layer was put at the interface by hand. The potentials have no explicit long-range electrostatics. PET-MAD's energies favour large dipoles more than r²SCAN's do, so it probably exaggerates differences between layers. The slab's free faces can set its gap. The melt's height is fixed by an assumed volume for each oxide, which the added thickness mostly repeats.", "note": "This is one small glass. Its step scatters from glass to glass by 0.6 to 1.2 V, depending on the layer, so only the mean of many is a prediction. A state's shares are as the DFT code divides it among the atoms, and another division would give other shares.", "zero_of_the_shifts": "The blank only adds HfO₂ to HfO₂, which should shift nothing, yet its vacuum step lies 0.26 ± 0.05 V from that of the stack with no layer, for an unknown cause. So the zero of these shifts is unsure by about that much, and those from the blank were mostly more negative than the measured ones. This layer's mean shift is negative from the blank and positive from the stack with no layer, so the calculation doesn't show which way it moves a threshold.", "threshold_shift_of_all_cells_V": {"mean": -0.036, "standard_error": 0.068, "cells": 126, "mean_from_the_stack_with_no_layer": 0.229}, "r2SCAN": {"vacuum_step_hafnia_less_silica_eV": -0.638, "slab_gap_eV": 2.98, "highest_filled_state_shares": {"O": 0.95, "Si": 0.0, "Hf": 0.05, "In": 0.0, "Nb": 0.0}, "lowest_empty_state_shares": {"O": 0.5, "Si": 0.04, "Hf": 0.06, "In": 0.31, "Nb": 0.09}, "threshold_shift_V": -0.751, "largest_force_left_eV_per_angstrom": 0.09, "dopants": {"In": {"effective_coordination_number": 4.7, "oxygen_bond_angstrom": 2.128, "share_of_its_oxygens_on_Si": 0.31, "share_of_its_oxygens_on_Hf": 0.75}, "Nb": {"effective_coordination_number": 4.62, "oxygen_bond_angstrom": 1.916, "share_of_its_oxygens_on_Si": 0.21, "share_of_its_oxygens_on_Hf": 0.68}}, "Si_O_Si_bridges": 42, "oxygens_on_one_Si": 12, "O_O_bonds": 0}, "structure_from_the_learned_potentials": {"cell_angstrom": [10.5, 10.5, 29.0], "elements": "O O O Si O O Si Si O O O O O O Si O O Si Si O O O Si O O Si Si Si Si O O O Si Si O O O O O O O O O Si O Si O O O O O O Si Si Si O Si O Si O Si O O Si O Si Si O O O O O O O Hf O O O Hf O O O Hf O O O O Hf Hf Hf O Hf Hf Hf O Hf Hf O Hf O Hf Hf O O O Hf Hf O O O O O Hf O O O Hf O O O Hf Hf O Hf O Hf Hf O O O O O O O O O Hf O O O O O O O In O O In Nb In Nb O O O O Nb O O O O Nb O O O O O In O", "tags": "001010111011001110000110000011110101011110001100110011000111111100001100212122211211121222112121112111212212211112122212222121111112221122221212111111111111111111111111", "positions_angstrom": [[1.993, 1.491, 8.711], [4.124, 2.274, 7.314], [1.03, 8.31, 9.914], [9.264, 4.665, 5.789], [8.963, 8.979, 9.954], [5.684, 2.677, 5.282], [4.684, 9.812, 9.363], [9.455, 1.068, 12.967], [8.01, 0.87, 9.994], [8.797, 4.752, 7.344], [5.835, 6.695, 10.604], [5.205, 4.316, 11.296], [2.145, 7.383, 7.774], [10.11, 0.345, 8.466], [6.409, 5.177, 10.593], [0.772, 1.388, 16.61], [3.439, 3.618, 9.528], [0.971, 0.713, 7.703], [4.201, 2.12, 5.708], [4.209, 0.537, 5.346], [8.827, 8.846, 5.799], [2.258, 10.226, 11.433], [8.708, 10.291, 9.026], [0.707, 1.694, 6.42], [6.186, 9.282, 5.778], [2.077, 8.446, 6.541], [9.853, 7.606, 6.109], [4.667, 9.713, 6.167], [10.108, 1.733, 15.567], [6.032, 9.203, 10.057], [7.306, 2.884, 11.54], [6.694, 4.666, 9.065], [0.854, 7.152, 8.738], [8.466, 2.254, 10.652], [7.365, 2.613, 7.413], [7.864, 5.288, 11.362], [4.688, 10.034, 7.755], [3.569, 8.713, 9.761], [2.684, 4.953, 11.756], [9.875, 7.516, 12.109], [2.578, 7.578, 11.943], [10.065, 7.369, 7.735], [2.804, 2.816, 5.135], [7.881, 3.848, 8.331], [4.376, 0.671, 10.212], [3.515, 0.796, 11.609], [1.689, 9.894, 7.146], [1.978, 3.761, 7.412], [9.755, 2.009, 11.649], [7.509, 8.285, 12.025], [3.549, 8.567, 5.866], [7.71, 10.076, 7.802], [2.333, 8.701, 10.81], [3.657, 3.818, 11.117], [2.926, 2.761, 8.281], [8.186, 3.61, 5.116], [1.425, 3.113, 6.026], [4.266, 0.332, 12.969], [2.809, 6.216, 12.826], [9.847, 3.333, 15.311], [6.068, 8.132, 11.284], [3.252, 2.386, 11.788], [0.066, 1.102, 14.127], [8.976, 8.769, 11.546], [9.304, 6.249, 5.373], [7.235, 2.443, 5.791], [7.643, 9.903, 6.192], [7.726, 0.898, 5.5], [8.914, 3.296, 9.482], [9.838, 4.721, 13.042], [0.268, 4.088, 5.456], [0.856, 7.983, 5.557], [8.391, 4.81, 23.831], [9.188, 8.296, 20.286], [1.847, 3.057, 23.455], [6.424, 1.976, 17.242], [8.389, 1.31, 23.827], [0.375, 10.058, 22.07], [9.762, 8.307, 22.356], [4.29, 7.321, 17.747], [4.786, 9.936, 17.364], [0.373, 3.059, 22.068], [0.82, 4.75, 15.018], [3.73, 2.423, 17.88], [6.711, 5.921, 16.866], [3.098, 10.065, 21.872], [8.098, 7.944, 17.89], [1.847, 10.058, 23.457], [1.848, 6.556, 23.451], [7.098, 6.558, 23.459], [4.301, 1.466, 20.22], [3.071, 3.163, 19.799], [4.514, 8.31, 22.354], [8.407, 10.092, 19.715], [3.142, 8.31, 23.823], [5.404, 0.942, 18.657], [5.342, 5.51, 18.49], [7.148, 4.662, 19.152], [7.094, 3.057, 23.456], [5.822, 8.119, 15.436], [8.26, 3.088, 19.733], [7.98, 3.942, 13.144], [0.699, 1.309, 23.883], [9.662, 1.211, 20.067], [3.142, 4.807, 23.822], [9.761, 1.308, 22.356], [8.31, 6.553, 19.661], [5.95, 8.312, 23.884], [5.623, 3.057, 22.066], [1.234, 2.593, 19.143], [9.793, 9.808, 18.127], [4.451, 4.807, 16.553], [0.711, 0.775, 18.469], [3.1, 6.56, 21.868], [6.283, 7.063, 19.338], [5.626, 6.56, 22.069], [4.509, 1.307, 22.356], [0.7, 4.811, 23.881], [7.332, 5.795, 13.885], [8.349, 10.058, 21.873], [7.097, 10.058, 23.456], [9.759, 4.808, 22.356], [8.392, 8.308, 23.829], [6.122, 8.296, 17.55], [0.701, 8.305, 23.882], [0.522, 4.598, 18.642], [3.026, 8.825, 17.137], [6.578, 9.734, 18.971], [3.313, 9.193, 15.148], [8.668, 1.169, 16.1], [4.854, 2.288, 15.167], [8.348, 6.558, 21.873], [0.376, 6.557, 22.062], [5.949, 4.808, 23.881], [2.061, 4.907, 19.72], [7.108, 1.472, 19.739], [4.512, 4.808, 22.352], [5.948, 1.307, 23.882], [3.095, 3.054, 21.869], [3.14, 1.31, 23.832], [9.317, 8.564, 15.346], [8.345, 3.062, 21.872], [9.832, 6.297, 18.249], [5.628, 10.059, 22.063], [10.023, 5.575, 11.165], [8.144, 1.792, 13.637], [4.168, 6.066, 13.641], [8.973, 7.037, 13.979], [9.844, 8.01, 17.019], [5.601, 6.025, 15.045], [6.915, 1.701, 15.475], [9.287, 3.391, 18.013], [0.612, 5.762, 9.522], [6.27, 0.073, 14.78], [7.134, 3.606, 15.068], [3.613, 3.192, 16.099], [5.111, 8.411, 12.568], [1.21, 7.964, 16.995], [4.582, 4.54, 20.031], [2.286, 3.366, 14.8], [4.87, 9.44, 14.161], [9.335, 10.062, 12.419], [9.515, 4.797, 20.264], [1.547, 6.155, 13.838], [9.708, 6.038, 15.7], [2.251, 10.11, 18.435], [8.352, 4.63, 16.587], [1.45, 4.705, 16.889]]}, "structure_after_r2SCAN": {"cell_angstrom": [10.5, 10.5, 29.0], "elements": "O O O Si O O Si Si O O O O O O Si O O Si Si O O O Si O O Si Si Si Si O O O Si Si O O O O O O O O O Si O Si O O O O O O Si Si Si O Si O Si O Si O O Si O Si Si O O O O O O O Hf O O O Hf O O O Hf O O O O Hf Hf Hf O Hf Hf Hf O Hf Hf O Hf O Hf Hf O O O Hf Hf O O O O O Hf O O O Hf O O O Hf Hf O Hf O Hf Hf O O O O O O O O O Hf O O O O O O O In O O In Nb In Nb O O O O Nb O O O O Nb O O O O O In O", "tags": "001010111011001110000110000011110101011110001100110011000111111100001100212122211211121222112121112111212212211112122212222121111112221122221212111111111111111111111111", "positions_angstrom": [[1.993, 1.491, 8.711], [4.124, 2.274, 7.314], [1.012, 8.321, 9.899], [9.264, 4.665, 5.789], [8.946, 8.916, 9.884], [5.684, 2.677, 5.282], [4.688, 9.803, 9.359], [9.515, 0.967, 12.876], [8.008, 0.826, 9.995], [8.797, 4.752, 7.344], [5.888, 6.67, 10.564], [5.226, 4.308, 11.304], [2.145, 7.383, 7.774], [10.11, 0.345, 8.466], [6.437, 5.147, 10.589], [0.86, 1.27, 16.492], [3.469, 3.606, 9.518], [0.971, 0.713, 7.703], [4.201, 2.12, 5.708], [4.209, 0.537, 5.346], [8.827, 8.846, 5.799], [2.231, 10.248, 11.386], [8.714, 10.265, 9.016], [0.707, 1.694, 6.42], [6.186, 9.282, 5.778], [2.077, 8.446, 6.541], [9.853, 7.606, 6.109], [4.667, 9.713, 6.167], [10.169, 1.603, 15.471], [6.042, 9.175, 10.014], [7.315, 2.831, 11.522], [6.679, 4.639, 9.05], [0.854, 7.152, 8.738], [8.476, 2.214, 10.627], [7.365, 2.613, 7.413], [7.908, 5.221, 11.312], [4.688, 10.034, 7.755], [3.56, 8.714, 9.749], [2.69, 4.958, 11.693], [9.854, 7.394, 12.017], [2.552, 7.6, 11.92], [10.065, 7.369, 7.735], [2.804, 2.816, 5.135], [7.881, 3.848, 8.331], [4.395, 0.65, 10.224], [3.508, 0.785, 11.606], [1.689, 9.894, 7.146], [1.978, 3.761, 7.412], [9.785, 1.957, 11.59], [7.528, 8.271, 11.993], [3.549, 8.567, 5.866], [7.71, 10.076, 7.802], [2.318, 8.72, 10.789], [3.679, 3.81, 11.106], [2.926, 2.761, 8.281], [8.186, 3.61, 5.116], [1.425, 3.113, 6.026], [4.214, 0.261, 12.965], [2.762, 6.22, 12.772], [9.895, 3.189, 15.182], [6.092, 8.108, 11.238], [3.275, 2.38, 11.78], [0.131, 0.98, 14.026], [9.01, 8.681, 11.471], [9.304, 6.249, 5.373], [7.235, 2.443, 5.791], [7.643, 9.903, 6.192], [7.726, 0.898, 5.5], [8.92, 3.27, 9.465], [9.875, 4.59, 12.967], [0.268, 4.088, 5.456], [0.856, 7.983, 5.557], [8.47, 4.546, 23.672], [9.317, 8.023, 20.133], [1.926, 2.793, 23.296], [6.461, 1.705, 17.119], [8.468, 1.047, 23.668], [0.454, 9.794, 21.911], [9.841, 8.044, 22.197], [4.336, 7.111, 17.694], [4.843, 9.695, 17.247], [0.452, 2.796, 21.909], [0.833, 4.61, 14.858], [3.791, 2.267, 17.719], [6.737, 5.908, 16.742], [3.177, 9.801, 21.713], [8.184, 7.842, 17.868], [1.926, 9.794, 23.298], [1.927, 6.293, 23.292], [7.177, 6.294, 23.3], [4.368, 1.218, 20.062], [3.175, 2.934, 19.642], [4.593, 8.046, 22.194], [8.48, 9.796, 19.535], [3.221, 8.046, 23.664], [5.482, 0.661, 18.546], [5.377, 5.285, 18.361], [7.244, 4.356, 18.798], [7.173, 2.794, 23.297], [5.828, 7.998, 15.32], [8.364, 2.799, 19.569], [8.026, 3.836, 13.134], [0.778, 1.045, 23.724], [9.724, 0.961, 19.913], [3.221, 4.544, 23.662], [9.84, 1.044, 22.197], [8.377, 6.322, 19.548], [6.029, 8.048, 23.725], [5.702, 2.793, 21.906], [1.31, 2.394, 19.07], [9.888, 9.616, 17.981], [4.502, 4.66, 16.428], [0.756, 0.594, 18.332], [3.179, 6.296, 21.708], [6.377, 6.776, 19.237], [5.705, 6.296, 21.91], [4.588, 1.044, 22.197], [0.78, 4.547, 23.722], [7.284, 5.665, 13.764], [8.428, 9.795, 21.713], [7.176, 9.794, 23.296], [9.838, 4.545, 22.197], [8.471, 8.044, 23.67], [6.187, 8.052, 17.439], [0.78, 8.042, 23.723], [0.618, 4.354, 18.508], [3.073, 8.621, 17.071], [6.581, 9.454, 18.931], [3.285, 9.059, 15.094], [8.742, 1.002, 15.99], [4.919, 2.23, 15.037], [8.427, 6.294, 21.714], [0.455, 6.294, 21.903], [6.028, 4.544, 23.721], [2.229, 4.713, 19.464], [7.2, 1.205, 19.57], [4.592, 4.544, 22.192], [6.027, 1.044, 23.723], [3.174, 2.79, 21.709], [3.219, 1.046, 23.672], [9.306, 8.424, 15.256], [8.424, 2.798, 21.712], [9.804, 6.0, 18.045], [5.707, 9.795, 21.904], [10.06, 5.454, 11.108], [8.176, 1.635, 13.546], [4.096, 6.098, 13.624], [8.902, 6.941, 13.872], [9.881, 7.762, 16.876], [5.587, 5.91, 14.948], [6.988, 1.55, 15.37], [9.424, 3.101, 17.875], [0.649, 5.744, 9.486], [6.264, -0.05, 14.696], [7.241, 3.483, 15.07], [3.627, 3.061, 15.952], [5.108, 8.363, 12.493], [1.232, 7.768, 16.909], [4.713, 4.293, 19.926], [2.35, 3.311, 14.599], [4.839, 9.334, 14.112], [9.44, 9.97, 12.305], [9.58, 4.554, 20.098], [1.472, 6.116, 13.732], [9.676, 5.909, 15.562], [2.305, 9.942, 18.313], [8.39, 4.517, 16.63], [1.47, 4.524, 16.724]]}, "run_times": ["melt and quench of 2 cells with the learned potential PET-MAD, 64 runs (168 atoms): 4,223 to 6,777 s each on 4 vCPUs (AMD EPYC).", "r²SCAN relaxation, 127 runs (168 atoms): 143 to 1,041 s each on 16 vCPUs (AMD EPYC, Intel Xeon).", "HSE06 single point, 4 runs (168 atoms): 606 to 761 s each on 16 vCPUs (AMD EPYC, Intel Xeon)."]}